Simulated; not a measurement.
{"formula": "NbRuRhAu", "space_group": "Pmmm", "property": "Bader charges", "method": {"name": "r²SCAN, with Bader's analysis of the density", "program": "our DFT code", "known_error": "In our tests on over 100 crystals, our DFT code's and VASP's mean charges of an element differed by 0.01 e in the median, and by about 0.3 e at most, in perchlorates, where our DFT code's match a calculation with all the electrons."}, "notes": ["A Bader charge is not an oxidation state: in a salt it's usually smaller, and in an alloy it also counts how the atoms share the space.", "Our own script averages the atoms' charges, and gives any maximum of the density on a bond between two like atoms of a non-metal or metalloid to those atoms.", "Electrons between the atoms, as in an electride, count as an atom's unless the density has a maximum there.", "The values leave out spin–orbit coupling."], "caution": "The crystal's structure or ground state is in some doubt; see the notes after the results.", "values": {"mean_charges_e": {"Nb": 1.47, "Ru": -0.28, "Rh": -0.44, "Au": -0.75}, "mean_basin_volumes_Å3": {"Nb": 12.3, "Ru": 15.6, "Rh": 15.5, "Au": 17.5}}, "structure": {"cell": {"a": 3.74, "b": 3.992, "c": 4.083}, "sites": [["Nb", "1a", 0, 0, 0], ["Ru", "1f", 0.5, 0.5, 0], ["Rh", "1d", 0.5, 0, 0.5], ["Au", "1g", 0, 0.5, 0.5]], "relaxed_in": "r²SCAN", "starting_structure": "a calculated one from the Alexandria database"}, "ground_state": {"method": "r²SCAN", "program": "our DFT code", "energy_above_hull_meV_per_atom": 67, "magnetic_order": "ferromagnetic"}, "notes_on_the_results": {"notes": ["The remaining notes are on the crystal's structure and ground state.", "DFT often gives a metal weak moments that the real one lacks, so this one's may not be real.", "Spin–orbit coupling takes the ground state's largest spin moment from 0.23 to 0.16 μB."]}, "run_times": {"this_property": ["Our DFT code, r²SCAN single point with Bader charges (4 atoms, 3,432 k-points, spin-polarised): 78 s on 16 vCPUs (Intel Xeon)."]}}